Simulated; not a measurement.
{"material": "Hf0.5Zr0.5O2 with Ca on 3.12% of the cation sites and Ta on 6.25% of the cation sites, stress-free", "wanted": "its permittivity, stiffness and piezoelectric constants", "series": ["Hf0.5Zr0.5O2 with 1 X on cation sites and 2 Ta on cation sites, in a cell of 32 formula units, stress-free: the element X changes", "Fluorite oxides with 1 Ca on cation sites and 2 Ta on cation sites, in a cell of 32 formula units, stress-free: the host changes", "Hf0.5Zr0.5O2 with n Ca on cation sites and 2n Ta on cation sites, in a cell of 32 formula units, stress-free: the number n changes"], "method": "Plane-wave PAW DFT in our DFT code, at 0 K, in a neutral periodic cell of 32 formula units, Zr15Hf14Ta2CaO64, with a smooth cutoff centred at 570 eV (510 in HSE06). Structures were searched with the learned potential PET-MAD, and relaxed on the forces of r²SCAN+rVV10. The cations are in one fixed quasi-random arrangement. The search for the tetragonal phase leans against forms in which Hf and Zr lose their eighth bond, so such a form can lie lower. The cell's edges are relaxed and its angles held, but for the monoclinic one. Values in r²SCAN, PBEsol, LDA and HSE06 are each relaxed again in that functional, on its own lattice. Gaps are between the last filled and the first empty level on four k-points that include Γ, after a search for lower electronic states. Optical permittivities and Born charges are by perturbation theory, on k-points that our DFT code refines. The ions' harmonic response, the stiffness and the Berry phases are by finite differences on the k-point (¼, ¼, ¼), and in HSE06 on those four points.", "definitions": "Permittivities are relative and at fixed strain, stiffnesses are at fixed field, and piezoelectric constants are the proper ones. All are those of one domain, with no part from moving walls, hopping defects or a change of phase. Axes 1, 2 and 3 are x, y and z, which lie along or near each cell's a, b and c. In the polar phase a is the long axis, and c points along the polarisation as counted from the fluorite structure. The tetragonal phase has a cell like the fluorite's, and its fourfold axis is that of its largest shift, which is usually a. d33f is along c, with the plane across it clamped. A mean is a third of the trace. The effective polar frequency is that at which one vibration with all the Born charges' strength would give the ions' part of the permittivity. The shifts are means along axis 3, for a field or a strain along it, and linearity is tested only there. Coordinations are Hoppe's effective ones.", "known_errors": ["Mean errors of r²SCAN+rVV10 against measurements at room temperature, with marks that were set beforehand: monoclinic and polar fluorites' static permittivity, 17% on 4 values (mark 25%); bulk yttria-stabilised zirconia's static permittivity, 21% on 4 values (mark 20%) and 44% on 1 change with doping, which misses; doped tetragonal and cubic films' static permittivity, 41% on 6 values (mark 25%), which misses; yttria-stabilised zirconia's optical permittivity, 9% on 1 value (mark 10%).", "For HfO2 and its alloys alone, the sizes were off by these amounts: static permittivity −31 to +145% (8 values).", "For ZrO2 and its alloys alone, the sizes were off by these amounts: static permittivity −11 to +27% (6 values); optical permittivity +9% (1 value).", "Laboratories differ by up to about half on these permittivities. Stiffnesses, piezoelectric constants, strained films and uncompensated vacancies weren't checked against measurements.", "Against denser k-meshes, in one or two doped cells, the semilocal permittivities, stiffnesses and e33 moved by 0.2% at most, and the shears' e by under 2%, but the one k-point splits tetragonal HfO2's two equal principal values by up to 6%.", "In 16 polar cells VASP, along our DFT code's patterns of shifts, differed on average by 2.9% in the ions' part of ε33, 3.7% in e33 and 0.6% in C33.", "In 3 doped hafnias, the standard deviation between two or three quasi-random arrangements was 0 to 2% in the monoclinic phase's mean static permittivity, 1 to 5% in the polar one's, 18 to 39% in the tetragonal one's and 7 to 43% in e33.", "In 5 doped zirconias, the standard deviation between two or three quasi-random arrangements was 0 to 1% in the monoclinic phase's mean static permittivity, 1 to 10% in the polar one's, 2 to 7% in the tetragonal one's and 3 to 32% in e33."], "doubts": ["Some of these results are doubtful; see the notes after them."], "phases": {"polar orthorhombic (Pca2₁)": {"mean_static_permittivity": {"r²SCAN+rVV10": 23.4, "r²SCAN": 24.2, "PBEsol": 24.7, "LDA": 23.1, "HSE06": 23.3}, "static_permittivity_11_22_33": {"r²SCAN+rVV10": [20.5, 25.5, 24.1], "r²SCAN": [21.0, 26.6, 25.0], "PBEsol": [21.8, 27.4, 24.9], "LDA": [20.5, 25.6, 23.3], "HSE06": [20.2, 25.5, 24.2]}, "mean_optical_permittivity": {"r²SCAN+rVV10": 4.92, "r²SCAN": 4.89, "PBEsol": 5.36, "LDA": 5.36, "HSE06": 4.57}, "e33_C_per_m2": {"r²SCAN+rVV10": -1.47, "r²SCAN": -1.33, "PBEsol": -1.38, "LDA": -1.57, "HSE06": -1.31}, "e31_C_per_m2": {"r²SCAN+rVV10": -1.66, "r²SCAN": -1.97, "PBEsol": -1.6, "LDA": -1.26, "HSE06": -2.04}, "e32_C_per_m2": {"r²SCAN+rVV10": -1.63, "r²SCAN": -1.65, "PBEsol": -1.56, "LDA": -1.5, "HSE06": -1.59}, "e15_C_per_m2": {"r²SCAN+rVV10": -0.22, "r²SCAN": -0.28, "PBEsol": -0.22, "LDA": -0.15, "HSE06": -0.3}, "e24_C_per_m2": {"r²SCAN+rVV10": 0.73, "r²SCAN": 0.73, "PBEsol": 0.77, "LDA": 0.77, "HSE06": 0.64}, "d33_pm_per_V": {"r²SCAN+rVV10": -2.3, "r²SCAN": -1.6, "PBEsol": -2.1, "LDA": -2.9, "HSE06": -1.5}, "d31_pm_per_V": {"r²SCAN+rVV10": -2.8, "r²SCAN": -4.2, "PBEsol": -2.8, "LDA": -1.2, "HSE06": -4.7}, "d32_pm_per_V": {"r²SCAN+rVV10": -2.4, "r²SCAN": -2.2, "PBEsol": -2.4, "LDA": -2.3, "HSE06": -1.9}, "d15_pm_per_V": {"r²SCAN+rVV10": -2.4, "r²SCAN": -3.3, "PBEsol": -2.5, "LDA": -1.5, "HSE06": -3.6}, "d24_pm_per_V": {"r²SCAN+rVV10": 8.0, "r²SCAN": 8.2, "PBEsol": 9.1, "LDA": 8.7, "HSE06": 6.9}, "d33f_pm_per_V": {"r²SCAN+rVV10": -3.88, "r²SCAN": -3.47, "PBEsol": -3.78, "LDA": -4.15, "HSE06": -3.33}, "C11_C22_C33_GPa": {"r²SCAN+rVV10": [383, 394, 381], "r²SCAN": [357, 392, 385], "PBEsol": [368, 378, 367], "LDA": [408, 397, 379], "HSE06": [352, 403, 395]}, "C23_C13_C12_GPa": {"r²SCAN+rVV10": [128, 113, 149], "r²SCAN": [127, 104, 137], "PBEsol": [126, 113, 146], "LDA": [135, 130, 166], "HSE06": [129, 100, 134]}, "C44_C55_C66_GPa": {"r²SCAN+rVV10": [91, 92, 131], "r²SCAN": [89, 86, 126], "PBEsol": [84, 86, 124], "LDA": [90, 96, 135], "HSE06": [92, 85, 126]}, "Hill_bulk_and_shear_moduli_GPa": {"r²SCAN+rVV10": [215, 112], "r²SCAN": [207, 109], "PBEsol": [209, 106], "LDA": [227, 113], "HSE06": [208, 111]}, "gap_eV": {"r²SCAN+rVV10": 4.16, "r²SCAN": 4.17, "PBEsol": 3.66, "LDA": 3.65, "HSE06": 5.34}, "lattice_constants_A": {"r²SCAN+rVV10": [5.252, 5.037, 5.064], "r²SCAN": [5.269, 5.048, 5.08], "PBEsol": [5.244, 5.032, 5.058], "LDA": [5.198, 4.994, 5.015], "HSE06": [5.259, 5.043, 5.074]}, "what_explains_them_in_r²SCAN+rVV10": {"volume_per_cation_site_A3": 33.49, "density_g_per_cm3": 8.201, "by_element": {"Ta": {"coordination": 6.7, "bond_A": 2.047, "bader_charge_e": 3.04, "mean_born_charge_e": 6.24, "shift_against_O_pm_per_MV_per_cm": 0.71, "shift_against_O_pm_per_percent_of_strain": -1.0}, "Hf": {"coordination": 6.7, "bond_A": 2.131, "bader_charge_e": 2.73, "mean_born_charge_e": 5.26, "shift_against_O_pm_per_MV_per_cm": 0.73, "shift_against_O_pm_per_percent_of_strain": -1.04}, "Zr": {"coordination": 6.7, "bond_A": 2.143, "bader_charge_e": 2.69, "mean_born_charge_e": 5.33, "shift_against_O_pm_per_MV_per_cm": 0.82, "shift_against_O_pm_per_percent_of_strain": -1.12}, "Ca": {"coordination": 6.8, "bond_A": 2.297, "bader_charge_e": 1.58, "mean_born_charge_e": 2.58, "shift_against_O_pm_per_MV_per_cm": 0.75, "shift_against_O_pm_per_percent_of_strain": -1.57}, "O": {"coordination": 3.4, "bond_A": 2.131, "bader_charge_e": -1.35, "mean_born_charge_e": -2.64}}, "largest_shear_stress_that_the_held_shape_leaves_GPa": 0.4, "anions'_mean_polar_shift_A": 0.288, "effective_polar_frequency_per_cm": 307, "ions'_part_of_the_permittivity_33": {"linear": 19.3, "between fields of ±1 MV/cm": 19.3}, "with_the_ions_clamped": {"e33_C_per_m2": 0.64, "C33_GPa": 437}, "ions'_part_of_e33_C_per_m2": {"linear": -2.11, "between strains of ±0.5%": -2.11}}}, "tetragonal (P4₂/nmc)": {"mean_static_permittivity": {"r²SCAN+rVV10": 30.8, "r²SCAN": 32.3, "PBEsol": 34.1, "LDA": 39.5, "HSE06": 31.7}, "static_permittivity's_principal_values": {"r²SCAN+rVV10": [23.0, 33.9, 35.3], "r²SCAN": [22.9, 36.5, 37.6], "PBEsol": [25.0, 35.8, 41.5], "LDA": [24.4, 43.7, 50.4], "HSE06": [22.3, 35.3, 37.6]}, "mean_optical_permittivity": {"r²SCAN+rVV10": 4.95, "r²SCAN": 4.92, "PBEsol": 5.4, "LDA": 5.41, "HSE06": 4.6}, "Hill_bulk_and_shear_moduli_GPa": {"r²SCAN+rVV10": [225, 74]}, "gap_eV": {"r²SCAN+rVV10": 4.17, "r²SCAN": 4.2, "PBEsol": 3.66, "LDA": 3.66, "HSE06": 5.38}, "lattice_constants_A": {"r²SCAN+rVV10": [5.16, 5.094, 5.088], "r²SCAN": [5.185, 5.101, 5.098], "PBEsol": [5.149, 5.087, 5.081], "LDA": [5.096, 5.049, 5.039], "HSE06": [5.174, 5.091, 5.089]}, "share_of_Hf_and_Zr_with_eight_bonds_of_those_that_vacancies_allow": {"r²SCAN+rVV10": 0.41, "r²SCAN": 0.41, "PBEsol": 0.38, "LDA": 0.45, "HSE06": 0.41}, "what_explains_them_in_r²SCAN+rVV10": {"volume_per_cation_site_A3": 33.43, "density_g_per_cm3": 8.215, "by_element": {"Ta": {"coordination": 5.5, "bond_A": 1.972, "bader_charge_e": 3.02, "mean_born_charge_e": 6.29, "shift_against_O_pm_per_MV_per_cm": 1.4}, "Hf": {"coordination": 6.7, "bond_A": 2.135, "bader_charge_e": 2.74, "mean_born_charge_e": 5.31, "shift_against_O_pm_per_MV_per_cm": 1.2}, "Zr": {"coordination": 6.9, "bond_A": 2.158, "bader_charge_e": 2.7, "mean_born_charge_e": 5.39, "shift_against_O_pm_per_MV_per_cm": 1.17}, "Ca": {"coordination": 7.9, "bond_A": 2.361, "bader_charge_e": 1.59, "mean_born_charge_e": 2.51, "shift_against_O_pm_per_MV_per_cm": 1.21}, "O": {"coordination": 3.3, "bond_A": 2.138, "bader_charge_e": -1.35, "mean_born_charge_e": -2.66}}, "largest_shear_stress_that_the_held_shape_leaves_GPa": 1.0, "anions'_mean_tetragonal_shift_along_a_b_c_A": [0.24, 0.12, 0.01], "effective_polar_frequency_per_cm": 260, "ions'_part_of_the_permittivity_33": {"linear": 30.1, "between fields of ±1 MV/cm": 30.5}}}, "monoclinic (P2₁/c)": {"mean_static_permittivity": {"r²SCAN+rVV10": 19.0, "r²SCAN": 19.4, "PBEsol": 19.9, "LDA": 18.9, "HSE06": 18.6}, "static_permittivity's_principal_values": {"r²SCAN+rVV10": [15.3, 19.9, 21.7], "r²SCAN": [15.7, 20.2, 22.1], "PBEsol": [16.1, 20.7, 22.8], "LDA": [15.2, 19.7, 21.7], "HSE06": [15.4, 19.3, 21.1]}, "mean_optical_permittivity": {"r²SCAN+rVV10": 4.77, "r²SCAN": 4.73, "PBEsol": 5.16, "LDA": 5.18, "HSE06": 4.41}, "Hill_bulk_and_shear_moduli_GPa": {"r²SCAN+rVV10": [175, 97]}, "gap_eV": {"r²SCAN+rVV10": 4.12, "r²SCAN": 4.09, "PBEsol": 3.57, "LDA": 3.58, "HSE06": 5.21}, "lattice_constants_A": {"r²SCAN+rVV10": [5.27, 5.105, 5.208], "r²SCAN": [5.31, 5.13, 5.203], "PBEsol": [5.281, 5.11, 5.194], "LDA": [5.224, 5.064, 5.161], "HSE06": [5.311, 5.136, 5.186]}, "what_explains_them_in_r²SCAN+rVV10": {"angles_deg": [90.0, 90.0, 99.1], "volume_per_cation_site_A3": 34.58, "density_g_per_cm3": 7.943, "by_element": {"Ta": {"coordination": 6.7, "bond_A": 2.047, "bader_charge_e": 3.04, "mean_born_charge_e": 6.23, "shift_against_O_pm_per_MV_per_cm": 0.57}, "Hf": {"coordination": 6.7, "bond_A": 2.127, "bader_charge_e": 2.72, "mean_born_charge_e": 5.2, "shift_against_O_pm_per_MV_per_cm": 0.52}, "Zr": {"coordination": 6.7, "bond_A": 2.138, "bader_charge_e": 2.68, "mean_born_charge_e": 5.27, "shift_against_O_pm_per_MV_per_cm": 0.56}, "Ca": {"coordination": 6.8, "bond_A": 2.288, "bader_charge_e": 1.57, "mean_born_charge_e": 2.54, "shift_against_O_pm_per_MV_per_cm": 0.43}, "O": {"coordination": 3.4, "bond_A": 2.129, "bader_charge_e": -1.34, "mean_born_charge_e": -2.61}}, "largest_shear_stress_that_the_held_shape_leaves_GPa": 0.5, "effective_polar_frequency_per_cm": 344, "ions'_part_of_the_permittivity_33": {"linear": 15.1, "between fields of ±1 MV/cm": 15.1}}}}, "changes": {"from": "Hf0.5Zr0.5O2, stress-free", "the polar phase's mean static permittivity": {"r²SCAN+rVV10": 0.5, "r²SCAN": 0.6, "PBEsol": 0.5, "LDA": 0.4, "HSE06": 0.6, "methods_agree_on_the_sign": "yes"}, "the polar phase's e33, in C/m²": {"r²SCAN+rVV10": 0.05, "r²SCAN": 0.04, "PBEsol": 0.06, "LDA": 0.04, "HSE06": 0.04, "methods_agree_on_the_sign": "yes"}, "the polar phase's d33 with its plane clamped, in pm/V": {"r²SCAN+rVV10": 0.0, "r²SCAN": 0.01, "PBEsol": 0.04, "LDA": 0.01, "HSE06": -0.01, "methods_agree_on_the_sign": "too close to tell"}, "the tetragonal phase's mean static permittivity": {"r²SCAN+rVV10": -29.4, "r²SCAN": -45.0, "PBEsol": -29.3, "LDA": -6.7, "HSE06": -31.2, "methods_agree_on_the_sign": "yes"}, "the monoclinic phase's mean static permittivity": {"r²SCAN+rVV10": 0.5, "r²SCAN": 0.6, "PBEsol": 0.5, "LDA": 0.4, "HSE06": 0.5, "methods_agree_on_the_sign": "yes"}}, "r²SCAN+rVV10_structure_of_the_polar_phase": {"cell_A": [[10.503, 0.0, 0.0], [0.0, 10.074, 0.0], [0.0, 0.0, 10.128]], "fractional_positions": {"Ta": "0.9828 0.9916 0.9988; 0.4841 0.4881 0.5027", "Hf": "0.9842 0.9896 0.4999; 0.0191 0.7574 0.2492; 0.9823 0.4896 0.5003; 0.0142 0.2614 0.7513; 0.7358 0.7570 0.4963; 0.7345 0.2597 0.5036; 0.5158 0.7605 0.7538; 0.5165 0.7574 0.2500; 0.4850 0.4902 0.9991; 0.5165 0.2590 0.7497; 0.2670 0.9909 0.2506; 0.2351 0.7589 0.0018; 0.2347 0.7589 0.5006; 0.2359 0.2587 0.9968", "Zr": "0.0149 0.7571 0.7507; 0.9841 0.4910 0.9996; 0.0142 0.2591 0.2519; 0.7641 0.9912 0.7485; 0.7659 0.9924 0.2495; 0.7318 0.7555 0.9966; 0.7675 0.4935 0.2519; 0.7364 0.2631 0.9966; 0.4843 0.9929 0.0023; 0.4853 0.9888 0.5007; 0.5173 0.2586 0.2498; 0.2654 0.9931 0.7502; 0.2646 0.4939 0.7506; 0.2660 0.4910 0.2501; 0.2318 0.2565 0.5006", "Ca": "0.7630 0.4935 0.7471", "O": "0.8673 0.8618 0.8780; 0.8836 0.8533 0.6232; 0.8677 0.8528 0.3719; 0.8933 0.8624 0.1216; 0.9418 0.5966 0.8289; 0.8212 0.5913 0.5475; 0.9413 0.5863 0.3126; 0.8177 0.5913 0.0713; 0.8788 0.3450 0.8804; 0.8857 0.3473 0.6193; 0.8659 0.3540 0.3746; 0.8832 0.3545 0.1269; 0.9392 0.0850 0.8241; 0.8168 0.0869 0.5664; 0.9358 0.0876 0.3186; 0.8209 0.0857 0.0621; 0.6139 0.9045 0.8741; 0.6326 0.8861 0.6245; 0.6169 0.8946 0.3738; 0.6347 0.8919 0.1254; 0.6776 0.6754 0.8242; 0.5644 0.6489 0.5646; 0.6855 0.6646 0.3147; 0.5635 0.6588 0.0719; 0.6087 0.3847 0.8805; 0.6188 0.3924 0.6156; 0.6132 0.3989 0.3775; 0.6347 0.3964 0.1263; 0.6876 0.1637 0.8125; 0.5692 0.1547 0.5714; 0.6869 0.1628 0.3206; 0.5713 0.1576 0.0729; 0.3665 0.8558 0.8755; 0.3826 0.8516 0.6239; 0.3672 0.8537 0.3742; 0.3821 0.8548 0.1261; 0.4351 0.5887 0.8188; 0.3221 0.5850 0.5620; 0.4395 0.5863 0.3265; 0.3171 0.5898 0.0704; 0.3642 0.3555 0.8731; 0.3848 0.3586 0.6224; 0.3692 0.3576 0.3779; 0.3852 0.3549 0.1236; 0.4327 0.0923 0.8209; 0.3183 0.0897 0.5701; 0.4339 0.0890 0.3186; 0.3153 0.0915 0.0711; 0.1121 0.8981 0.8805; 0.1343 0.8946 0.6246; 0.1185 0.8934 0.3753; 0.1322 0.8997 0.1228; 0.1901 0.6667 0.8192; 0.0727 0.6560 0.5710; 0.1884 0.6623 0.3184; 0.0715 0.6605 0.0724; 0.1200 0.3968 0.8743; 0.1327 0.3924 0.6255; 0.1169 0.3942 0.3748; 0.1354 0.3867 0.1244; 0.1841 0.1622 0.8180; 0.0671 0.1560 0.5696; 0.1843 0.1598 0.3177; 0.0632 0.1508 0.0619"}}, "notes_on_the_results": {"doubts": ["In every method the tetragonal cell has distorted with the cell's own period, and only 38 to 45% of the Hf and Zr that could have eight bonds keep them. That can halve its permittivity."]}, "run_times": ["one phase's search with PET-MAD, and its r²SCAN+rVV10 relaxations in our DFT code, 6 runs (96 atoms): 142 to 904 s each on 8 vCPUs (AMD EPYC, Intel Xeon).", "r²SCAN+rVV10 relaxations and responses to fields and strains, for 3 phases, in our DFT code (96 atoms): 5,929 s on 16 vCPUs (Intel Xeon).", "the phases relaxed again in r²SCAN, in our DFT code, with steps from PET-MAD (96 atoms): 247 s on 8 vCPUs (Intel Xeon).", "r²SCAN relaxations and responses to fields and strains, for 3 phases, in our DFT code (96 atoms): 3,055 s on 16 vCPUs (Intel Xeon).", "the phases relaxed again in PBEsol, in our DFT code, with steps from PET-MAD (96 atoms): 120 s on 8 vCPUs (AMD EPYC).", "PBEsol relaxations and responses to fields and strains, for 3 phases, in our DFT code (96 atoms): 2,042 s on 16 vCPUs (Intel Xeon).", "the phases relaxed again in LDA, in our DFT code, with steps from PET-MAD (96 atoms): 169 s on 8 vCPUs (Intel Xeon).", "LDA relaxations and responses to fields and strains, for 3 phases, in our DFT code (96 atoms): 1,491 s on 16 vCPUs (Intel Xeon).", "HSE06 relaxations and responses to fields and strains, for 3 phases, in our DFT code (96 atoms): 479 s on one H100."]}